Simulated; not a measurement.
{"formula": "Ag2TaV2Se6", "space_group": "C2/m", "property": "magnetic ground state among collinear orders", "method": {"name": "r²SCAN", "program": "dft", "known_error": "On insulators without a U in our tests, it told rightly whether a magnet has a net moment or is an antiferromagnet in 124 of 135, missed measured ordered moments by 0.4 μB on average, and gave an order to 9 of 22 that really have none. Its competing phases and elements may have used any of our builds. Put on one zero, their energies agreed within 0.13 meV per atom in nine of ten, but about one magnetic run in fifty ended in another state."}, "notes": ["The moments are spins alone, and a site's is that within a sphere whose radius is about 0.4 of its atom's shortest bond.", "A label such as Se1 counts that element's sites, in the structure's order.", "The values with spin–orbit coupling rest on a further run, with no atom moved and the spins started along c. All the others leave it out."], "caution": "Some of these results are doubtful; see the notes after them.", "values": {"magnetic_order": "antiferromagnetic", "kind_of_order_is_decided_in_this_method": true, "net_moment_μB_per_formula_unit": 0.0, "site_moments_μB": {"V": [2.04, -2.04], "Se1": [0.05, -0.05]}, "with_spin_orbit": {"sizes_of_spin_moments_μB": {"V": 2.04}}, "without_it_on_the_same_k_points": {"sizes_of_spin_moments_μB": {"V": 2.04}}, "list_of_orders": [{"order": "the ground state's order (spins opposed in none of the V–V pairs at 3.34 Å, half at 3.84 Å and all at 6.73 Å)", "energy_meV_per_magnetic_atom": -23}, {"order": "spins opposed in none of the V–V pairs at 3.34 Å, half at 3.84 Å and none at 6.73 Å", "energy_meV_per_magnetic_atom": -20}, {"order": "spins opposed in none of the V–V pairs at 3.34 Å, none at 3.84 Å and all at 6.73 Å", "energy_meV_per_magnetic_atom": -8.5}, {"order": "parallel spins", "energy_meV_per_magnetic_atom": 0}, {"order": "spins opposed in all of the V–V pairs at 3.34 Å, all at 3.84 Å and none at 6.73 Å", "energy_meV_per_magnetic_atom": 71}]}, "structure": {"cell": {"a": 6.397, "b": 10.931, "c": 6.726, "beta": 87.66}, "sites": [["Ag", "4g", 0, 0.331, 0], ["Ta", "2c", 0, 0, 0.5], ["V", "4h", 0, 0.3474, 0.5], ["Se", "4i", 0.316, 0, 0.734], ["Se", "8j", 0.1701, 0.167, 0.2808]], "relaxed_in": "r²SCAN", "starting_structure": "a calculated one from the Alexandria database"}, "ground_state": {"method": "r²SCAN", "program": "dft", "energy_above_hull_meV_per_atom": 62}, "notes_on_the_results": {"notes": ["By their coarse meshes of k-points, the list's energies can be several meV off.", "The crystal's relaxation moved far from the starting structure.", "Spins are parallel out to 3.34 Å, and opposed in half of the V–V pairs at 3.84 Å. The spins form (111) layers 1.3 to 3.0 Å apart, two up and two down.", "This is the lowest state found from 25 collinear starts. The list's distances and energies, per V, are from rougher runs with fewer k-points, on one structure close to the final one. With the two compared states relaxed and with the full k-points, this state lies 22 meV per V below parallel spins. The list leaves out further states, from +4.5 up. In the list, the states at 0 and +71 are metals.", "In its magnetic order, a distortion strains the crystal by up to 0.3% and shifts atoms by up to 0.02 Å, which is averaged out in the structure that is given.", "Without a U, the gap in r²SCAN of a compound with moments on an open d shell can be several times too narrow."]}}